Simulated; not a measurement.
{"step": "Ru(acac)* → Ru(CH3C(O)CHC(CH2)O)* + H*", "abbreviations": {"acac": "acetylacetonate, C5H7O2"}, "face": "Ru(10-15)", "about": "Part of a network of reactions for the thermal atomic layer deposition of Ru on itself. The slab was cut from the crystal at rev-vdW-DF2's lattice (a = 2.711, c = 4.276 Å), and is 7.2 Å thick, with its lowest 50% of atoms held. It has narrow (0001) terraces, between steps of both close-packed sorts. In rev-vdW-DF2's tests of this slab with Cl, CO and an adatom, a finer k-mesh than the energies' moved an energy of adsorption by up to 0.01 eV (0.6%), a wider cell (where the site was the same) by 0.01 eV (0.6%), and more held layers by 0.13 eV (7.0%), where the percentages are of those energies' mean size.", "method": "Plane-wave PAW DFT in our DFT code. rev-vdW-DF2 made the structures and vibrations, from starts that learned potentials proposed, and r²SCAN+rVV10, optB88-vdW and RPBE are single points on those structures. optB88-vdW is close kin to rev-vdW-DF2, so their agreement shows little, and RPBE has no dispersion, so it binds large fragments too weakly. A star marks what is adsorbed. Each fragment is alone in its cell on a clean face, where a film that grows is crowded and rough. Energies are electronic, with no zero-point energy unless they say so. The slab is Ru80, with its lowest 40 atoms held, in a cell of 1.35 nm² by 25 Å, with a dipole correction. Its k-mesh is 2×2 shifted for structures and 3×3 for energies, which are extrapolated from a Gaussian smearing of 0.2 eV. Each energy had a search for lower electronic states. rev-vdW-DF2's also tested for a magnet, and the other methods have spin only where it found one. Wavenumbers are with the slab held still, so by the reduced mass the stretch of a bond to one of its atoms is too low, by up to about half where that atom is much the lighter. Reactants and products are each at their lowest found, and apart, from runs that aren't among those timed here. Atoms count as bonded within 1.22 times the sum of their covalent radii plus 0.1 Å, and hollows of different stacking aren't told apart.", "search": "The learned potential PET-MAD began 18 scans and 40 guesses with the bonds half made, and refined the lowest, which it also tried at 24 other places. Another learned potential climbed from 32 copies of the lowest tops. DFT tried 3 of the lowest paths, and a lower one may exist. Moves between sites and conformers are taken to be faster than the step. One calculator jumped between all these structures, which is the likely cause of any warning on its trajectory's energy.", "known_errors": ["Against 15 barriers of small molecules on Ru, Rh, Ir and NiAl, derived from measurements (three are those of functionals that match molecular beams, one of them RPBE), the mean absolute error was 0.41 eV (46% of the mean size) in rev-vdW-DF2, 0.50 (55%) in r²SCAN+rVV10, 0.35 (39%) in optB88-vdW and 0.16 (18%) in RPBE. On average rev-vdW-DF2 put the 7 from the gas 0.56 eV (77%) too low, the 5 splittings on the surface 0.29 eV (31%) too low and the 3 recombinations 0.28 eV (22%) too high. In rev-vdW-DF2, 29 differences between them of over 0.2 eV (0.87 on average) were 58% off, and 86% had the right sign. So rev-vdW-DF2 missed our pass mark (0.2 eV and 25%, with differences under 50% off and 85% right in sign). RPBE met it. Trends between faces are barely tested. No measured case had a halogen, a precursor or a large ligand, or was on Mo or a silicide.", "In all 26 whole reactions that were checked against tabulated enthalpies (of metal halides, carbonyls and RuO₄), all four methods put the way from the gaseous precursor to the film too far uphill, by a mean 1.6 to 1.9 eV a molecule (47% to 57% of the mean size). Their spread doesn't show this error, and how it's shared among the steps is unknown.", "A random 162 steps were searched again on PET-MAD alone, about three times as hard and from another seed. In rev-vdW-DF2 its top was over 0.1 eV lower (about 14% of a typical barrier) in 24, and that much higher in 11. Only 10 of the lower ones were converged saddles that lead to the products, and those were at most 0.5 eV lower.", "As a test of the program alone, VASP made r²SCAN+rVV10 single points on the same structures for 1099 steps of smaller fragments without spin. Its barriers differed from our DFT code's by a mean 0.004 eV (0.6% of their mean size), and by at most 0.03."], "outcome": "The top is a saddle that was converged on DFT's forces, with a negative curvature along its mode. DFT relaxations from its two sides gave the structures before and after it. Those could stop at 0.05 eV/Å, so either may be a shelf and no true minimum.", "top_above_the_reactants_eV": {"rev-vdW-DF2": 0.33, "r²SCAN+rVV10": 0.3, "optB88-vdW": 0.47, "RPBE": 0.61, "range": "0.31 eV, 73% of their mean size (0.17 eV without RPBE)"}, "reaction_energy_eV": {"rev-vdW-DF2": -0.71, "r²SCAN+rVV10": -0.78, "optB88-vdW": -0.63, "RPBE": -0.52, "range": "0.26 eV, 39% of their mean size (0.15 eV without RPBE)", "signs": "agree"}, "rates": {"about": "By transition-state theory, at kT/h over the highest in free energy of the top and the two sides, with no tunnelling, diffusion or count of equivalent paths. Where two fragments meet, a constant is per site, and is to be multiplied by both coverages. The adsorbate's atoms vibrate harmonically on a rigid slab, with imaginary modes and those under 50 cm⁻¹ raised to that, which understates the entropy of what is loosely bound.", "°C": [200, 300, 400], "forward": {"rev-vdW-DF2_zero_point_change_to_the_top_eV": -0.15, "rev-vdW-DF2_prefactor_over_the_top_at_300_°C_per_s": "1.1e+12", "log10_rate_constant_per_s": {"rev-vdW-DF2": [10.1, 10.5, 10.7], "r²SCAN+rVV10": [10.4, 10.7, 10.9], "optB88-vdW": [8.6, 9.2, 9.7], "RPBE": [7.1, 8.0, 8.6], "range": [3.3, 2.7, 2.3], "range_without_RPBE": [1.8, 1.5, 1.2]}}, "backward": {"rev-vdW-DF2_zero_point_change_to_the_top_eV": -0.02, "rev-vdW-DF2_prefactor_over_the_top_at_300_°C_per_s": "6.6e+12", "log10_rate_constant_per_s": {"rev-vdW-DF2": [1.9, 3.9, 5.2], "r²SCAN+rVV10": [1.5, 3.5, 4.9], "optB88-vdW": [1.2, 3.3, 4.7], "RPBE": [1.0, 3.1, 4.6], "range": [0.9, 0.8, 0.6], "range_without_RPBE": [0.7, 0.6, 0.5]}}}, "in_rev-vdW-DF2": {"apart": {"Ru(acac)*": "Ru to 5 Ru; O to 1 Ru (×2); C to 1 Ru (×2)", "Ru(CH3C(O)CHC(CH2)O)*": "Ru to 5 Ru; C to 1 Ru (×3); O to 1 Ru", "H*": "H to 2 Ru"}, "along_the_path": {"before": {"eV_against_the_top_on_the_structures_mesh": -0.33, "parting_C2–H5_Å": 1.1, "bonded": "Ru to 5 Ru; O to 1 Ru (×2); C to 1 Ru (×2)"}, "top": {"eV_against_the_top_on_the_structures_mesh": 0.0, "parting_C2–H5_Å": 1.43, "bonded": "Ru to 5 Ru; C to 1 Ru (×3); H to 1 Ru; O to 1 Ru (×2)"}, "after": {"eV_against_the_top_on_the_structures_mesh": -0.61, "parting_C2–H5_Å": 2.33, "bonded": "Ru to 5 Ru; C to 1 Ru (×3); H to 3 Ru; O to 1 Ru (×2)"}}, "at_the_top": {"bonds_to_the_slab_Å": {"Ru1–Ru(s)": [2.49, 2.5, 2.5, 2.54, 2.73], "C2–Ru(s)": [2.34], "H5–Ru(s)": [1.72], "O7–Ru(s)": [2.21], "C8–Ru(s)": [2.16], "C10–Ru(s)": [2.27], "O15–Ru(s)": [1.98]}, "own_bonds_Å": {"C2–C6": 1.46, "Ru1–O7": 2.09, "C6–O7": 1.34, "C6–C8": 1.45, "C8–C10": 1.45, "C10–C11": 1.51, "C10–O15": 1.34}, "bader_charge_e": -0.79, "bader_charges_e": {"Ru1": 0.17, "C2": -0.12, "C6": 0.57, "O7": -1.06, "C8": -0.12, "C10": 0.55, "C11": 0.02, "O15": -1.0}, "work_function_eV": {"clean": 4.87, "with_it": 4.47}, "d_band_centre_of_the_bonded_atoms_when_clean_eV": -1.44, "largest_move_of_a_slab_atom_Å": 0.17, "wavenumbers_cm-1": "843i 77 96 126 135 138 169 183 208 212 269 297 313 337 355 416 451 486 547 596 645 769 840 875 877 979 988 1064 1078 1105 1207 1254 1282 1347 1384 1400 1416 1426 1677 2920 2942 2994 3028 3046 3052", "structure_Å": "Ru1 0.00 0.00 0.57; C2 -1.39 -2.90 1.59; H3 -0.37 -2.59 1.87; H4 -1.74 -3.77 2.15; H5 -0.84 -3.52 0.43; C6 -2.31 -1.77 1.61; O7 -1.83 -0.53 1.43; C8 -3.68 -1.92 2.05; H9 -3.91 -2.86 2.57; C10 -4.71 -0.90 2.06; C11 -6.03 -1.24 2.71; H12 -6.00 -0.95 3.77; H13 -6.26 -2.32 2.64; H14 -6.85 -0.68 2.22; O15 -4.46 0.42 1.97; Ru(s) -0.33 1.40 -1.48; Ru(s) -0.02 -1.40 -1.49; Ru(s) -2.42 -0.23 -0.68; Ru(s) 1.88 1.57 -0.13; Ru(s) 2.14 -1.09 -0.12; Ru(s) -2.08 -2.99 -0.64; Ru(s) -4.49 -1.91 0.04; Ru(s) -4.71 0.86 0.05"}}, "run_times": ["a search for a fragment's poses with the learned potential PET-MAD (95 atoms): 835 s on 16 vCPUs (AMD EPYC).", "a search for a step's saddles with the learned potential PET-MAD (95 atoms): 647 s on 16 vCPUs (Intel Xeon).", "rev-vdW-DF2 search for a saddle and its ends in our DFT code, with the learned potential PET-MAD choosing the steps (95 atoms): 1,036 s on 16 vCPUs (AMD EPYC).", "rev-vdW-DF2 relaxation of a slab in our DFT code (80 atoms): 45 s on 16 vCPUs (AMD EPYC).", "rev-vdW-DF2 single point on a slab in our DFT code, with a search for lower electronic states, 3 runs (80 to 95 atoms): 31 to 1,053 s each on 16 vCPUs (AMD EPYC, Intel Xeon).", "r²SCAN+rVV10 single point on a slab in our DFT code, with a search for lower electronic states, 2 runs (80 to 95 atoms): 170 to 283 s each on 16 vCPUs (AMD EPYC).", "optB88-vdW single point on a slab in our DFT code, with a search for lower electronic states, 2 runs (80 to 95 atoms): 45 to 174 s each on 16 vCPUs (AMD EPYC).", "RPBE single point on a slab in our DFT code, with a search for lower electronic states, 2 runs (80 to 95 atoms): 39 to 108 s each on 16 vCPUs (AMD EPYC, Intel Xeon).", "searches for saddles and their ends with a learned potential, and not DFT (95 atoms): 26 s on one shared H100.", "rev-vdW-DF2 force constants of an adsorbate by finite differences in our DFT code, 3 runs (95 atoms): 796 to 879 s each on 16 vCPUs (AMD EPYC, Intel Xeon)."]}